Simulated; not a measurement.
{"formula": "Tl4CrBr7", "space_group": "C2/m", "property": "electric field gradients and quadrupole couplings", "method": {"name": "r²SCAN+U+rVV10 (U = 1 eV on Cr)", "program": "dft", "known_error": "In our tests on 74 crystals, none a known magnet or with a U, 83 quadrupole couplings lay typically 10% from the measured ones, but small ones can be far off, and in four salts with nearly degenerate d orbitals Fe's Mössbauer splittings were mostly 1.6 to 3 times too large."}, "notes": ["The gradients are for atoms at rest. Vzz is the tensor's principal value of largest size. A coupling is the size of eQVzz/h, for the isotope's tabulated quadrupole moment Q (Stone, IAEA, INDC(NDS)-0833, 2021). A site's number counts its element's sites in the structure's order.", "Spin–orbit coupling is left out, which can move the gradients at and beside Tl. In our tests it moved some heavy elements' by next to nothing, and Bi's in Bi₂Se₃ by over half.", "We haven't compared a gradient at Tl1 and Tl2 with measurement, so the known error doesn't cover it.", "The gradients are those of the magnetic state, whose order, uneven filling of the orbitals or slight distortion can give a site a gradient or an asymmetry that the structure's symmetry forbids. Where it makes a site's atoms differ, the largest is given. An NQR line leaves out the hyperfine field of that order, which would split it.", "The remaining notes are on the crystal's structure and ground state.", "r²SCAN+U+rVV10 can choose the wrong magnetic order, or give one to a crystal that really has none."], "caution": "Some of these results are doubtful; see the notes after them.", "structure": {"cell": {"a": 20.695, "b": 5.149, "c": 7.361, "beta": 105.37}, "sites": [["Tl", "4i", 0.3188, 0, 0.7668], ["Tl", "4i", 0.4239, 0, 0.3618], ["Cr", "2a", 0, 0, 0], ["Br", "2b", 0, 0.5, 0], ["Br", "4i", 0.0695, 0, 0.3378], ["Br", "4i", 0.1083, 0, 0.9037], ["Br", "4i", 0.2768, 0, 0.3091]], "relaxed_in": "r²SCAN+U+rVV10 (U = 1 eV on Cr)", "starting_structure": "a calculated one from the Alexandria database"}, "values": {"sites": {"Tl1": {"Vzz_1e21_V_per_m2": 7.84, "asymmetry": 0.29}, "Tl2": {"Vzz_1e21_V_per_m2": -13.4, "asymmetry": 0.46}, "Cr": {"Vzz_1e21_V_per_m2": 3.33, "asymmetry": 0.12, "isotope": "53Cr", "quadrupole_coupling_size_MHz": 12.1, "highest_NQR_line_MHz": 6.06}, "Br1": {"Vzz_1e21_V_per_m2": 35.9, "asymmetry": 0.16, "Vzz_axis": "along b (towards a neighbouring Cr)", "isotope": "79Br", "quadrupole_coupling_size_MHz": 268, "highest_NQR_line_MHz": 135}, "Br2": {"Vzz_1e21_V_per_m2": 22.5, "asymmetry": 0.51, "Vzz_axis": "towards a neighbouring Cr", "isotope": "79Br", "quadrupole_coupling_size_MHz": 168, "highest_NQR_line_MHz": 87.7}, "Br3": {"Vzz_1e21_V_per_m2": 19.0, "asymmetry": 0.63, "Vzz_axis": "towards a neighbouring Cr", "isotope": "79Br", "quadrupole_coupling_size_MHz": 142, "highest_NQR_line_MHz": 75.4}, "Br4": {"Vzz_1e21_V_per_m2": 7.19, "asymmetry": 0.33, "Vzz_axis": "towards a neighbouring Tl", "isotope": "79Br", "quadrupole_coupling_size_MHz": 53.7, "highest_NQR_line_MHz": 27.3}}}, "ground_state": {"method": "r²SCAN+U+rVV10", "program": "dft", "energy_above_hull_meV_per_atom": 58, "magnetic_order": "ferromagnetic", "kind_of_order_is_decided_in_this_method": false}, "notes_on_the_results": {"notes": ["By Löwdin's projections, Br1's p orbital along the axis of Vzz holds 1.63 electrons, and the two across it 1.87 each on average; Br2's p orbital along the axis of Vzz holds 1.68 electrons, and the two across it 1.85 each on average; Br3's p orbital along the axis of Vzz holds 1.70 electrons, and the two across it 1.81 each on average. These counts move charge from anions to cations, so they compare only between sites with like neighbours, and to about 0.03 electron. In our tests such counts followed large changes of a gradient, but not always those of about 10%.", "At Tl1, Tl2 and Cr, a coarser mesh of k-points may change the gradient by up to a quarter, or by 0.04 × 10²¹ V/m² where it is small.", "The remaining notes are on the crystal's structure and ground state.", "The crystal's strongest bonds, judged by their lengths, formed layers before its relaxation, and now form a three-dimensional network.", "The magnetic order is undecided, since the lowest states are too close to rank with confidence.", "The electrons with a U may settle in several states, and this is the lowest that a search found in this cell.", "The crystal comes out as a metal with its U, which suits insulators: a U favours moments, and an order of charges or orbitals that would open a gap can be missed."]}, "run_times": {"this_property": ["r²SCAN+U+rVV10 single point with electric field gradients, 2 runs (12 atoms, spin-polarised): 53 s (240 k-points) and 2.2 min (560 k-points) on 16 vCPUs (Intel Xeon).", "r²SCAN+U+rVV10 single point (12 atoms, 240 k-points, spin-polarised): 71 s on 16 vCPUs (Intel Xeon).", "Together these used 68 vCPU-minutes."]}}